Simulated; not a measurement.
{"formula": "Ba2Pt4Bi3Sb", "space_group": "P-4m2", "property": "Bader charges", "method": {"name": "r²SCAN+rVV10, with Bader's analysis of the density", "program": "our DFT code", "known_error": "In our tests on over 100 crystals, our DFT code's and VASP's mean charges of an element differed by 0.01 e in the median, and by about 0.3 e at most, in perchlorates, where our DFT code's match a calculation with all the electrons."}, "notes": ["Sites are numbered by element in the order of the structure's list, and are given only where an element's atoms differ by 0.05 e or more.", "A Bader charge is not an oxidation state: in a salt it's usually smaller, and in an alloy it also counts how the atoms share the space.", "Our own script averages the atoms' charges, and gives any maximum of the density on a bond between two like atoms of a non-metal or metalloid to those atoms.", "Electrons between the atoms, as in an electride, count as an atom's unless the density has a maximum there.", "The values leave out spin–orbit coupling."], "structure": {"cell": {"a": 4.902, "c": 10.646}, "sites": [["Ba", "2g", 0, 0.5, 0.2435], ["Pt", "1a", 0, 0, 0], ["Pt", "1b", 0.5, 0.5, 0], ["Pt", "2g", 0, 0.5, 0.6159], ["Bi", "1c", 0.5, 0.5, 0.5], ["Bi", "2g", 0, 0.5, 0.8762], ["Sb", "1d", 0, 0, 0.5]], "relaxed_in": "r²SCAN+rVV10", "starting_structure": "a calculated one from the Alexandria database"}, "values": {"mean_charges_e": {"Ba": 1.31, "Pt": -0.97, "Bi": 0.35, "Sb": 0.23}, "charges_of_unlike_sites_e": {"Pt1": -0.87, "Pt2": -0.88, "Pt3": -1.07, "Bi1": 0.39, "Bi2": 0.33}, "mean_basin_volumes_Å3": {"Ba": 26.2, "Pt": 26.1, "Bi": 24.9, "Sb": 24.4}}, "ground_state": {"method": "r²SCAN+rVV10", "program": "our DFT code", "energy_above_hull_meV_per_atom": 34, "magnetic_order": "none"}, "run_times": {"this_property": ["Our DFT code, r²SCAN+rVV10 single point with Bader charges (10 atoms, 384 k-points): 49 s on 4 vCPUs (AMD EPYC)."]}}